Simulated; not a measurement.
{"formula": "Mg3InBi", "space_group": "P-1", "property": "electric field gradients and quadrupole couplings", "method": {"name": "r²SCAN+rVV10", "program": "dft", "known_error": "In our tests on 74 crystals, 83 quadrupole couplings of various elements lay typically 10% from the measured ones, and within 25% four times in five, though small ones can be far off."}, "notes": ["The gradients are for atoms at rest. Vzz is the tensor's principal value of largest size. A coupling is the size of eQVzz/h, for the isotope's tabulated quadrupole moment Q (Stone, IAEA, INDC(NDS)-0833, 2021, and for Bi arXiv:2503.19488). A site's number counts its element's sites in the structure's order. The gradients are calculated with harder PAW data than usual, which can change the gradients at elements other than Bi by about a tenth.", "Spin–orbit coupling is left out, which can move the gradients at and beside In and Bi. In our tests it moved some heavy elements' by next to nothing, and Bi's in Bi₂Se₃ by over half."], "caution": "Some of these results are doubtful; see the notes after them.", "values": {"sites": {"Mg1": {"Vzz_1e21_V_per_m2": 0.54, "asymmetry": 0.96, "isotope": "25Mg", "quadrupole_coupling_size_MHz": 2.61, "highest_NQR_line_MHz": 0.696}, "Mg2": {"Vzz_1e21_V_per_m2": 0.75, "asymmetry": 0.91, "isotope": "25Mg", "quadrupole_coupling_size_MHz": 3.63, "highest_NQR_line_MHz": 0.975}, "Mg3": {"Vzz_1e21_V_per_m2": -0.83, "asymmetry": 0.32, "isotope": "25Mg", "quadrupole_coupling_size_MHz": 4.0, "highest_NQR_line_MHz": 1.18}, "In": {"Vzz_1e21_V_per_m2": -5.04, "asymmetry": 0.93, "isotope": "115In", "quadrupole_coupling_size_MHz": 94.1, "highest_NQR_line_MHz": 14.5}, "Bi": {"Vzz_1e21_V_per_m2": -20.1, "asymmetry": 0.35, "Vzz_axis": "at 25° to its shortest bond (to Mg)", "isotope": "209Bi", "quadrupole_coupling_size_MHz": 205, "highest_NQR_line_MHz": 33.8}}}, "structure": {"cell": {"a": 5.499, "b": 6.376, "c": 7.499, "alpha": 103.36, "beta": 99.51, "gamma": 104.59}, "sites": [["Mg", "2i", 0.0301, 0.2553, 0.0124], ["Mg", "2i", 0.231, 0.6443, 0.4091], ["Mg", "2i", 0.4207, 0.07, 0.7986], ["In", "2i", 0.1626, 0.0957, 0.3711], ["Bi", "2i", 0.3575, 0.561, 0.7857]], "relaxed_in": "r²SCAN+rVV10", "starting_structure": "a calculated one from the Alexandria database"}, "ground_state": {"method": "r²SCAN+rVV10", "program": "dft", "energy_above_hull_meV_per_atom": 118, "magnetic_order": "none"}, "notes_on_the_results": {"notes": ["By Löwdin's projections, Bi's p orbital along the axis of Vzz holds 1.47 electrons, and the two across it 1.39 each on average. These counts move charge from anions to cations, so they compare only between sites with like neighbours, and to about 0.03 electron. In our tests an imbalance of under 0.2 electron followed the gradient poorly.", "At Mg1, Mg2, Mg3 and In, a coarser mesh of k-points may change the gradient by up to a quarter, or by 0.04 × 10²¹ V/m² where it is small.", "Where the asymmetry is near 1, Vzz's sign and axis say little."]}, "run_times": {"this_property": ["r²SCAN+rVV10 single point with electric field gradients, 2 runs (10 atoms, 800 eV cutoff): 3.0 min (864 k-points) and 5.4 min (1,760 k-points) on 16 vCPUs (Intel Xeon).", "r²SCAN+rVV10 single point (10 atoms, 378 k-points): 33 s on 16 vCPUs (Intel Xeon).", "Together these used 2.4 vCPU-hours."]}}